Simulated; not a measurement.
{"formula": "AgTeO2(NO3)", "space_group": "Pbcn", "property": "surface energy and band edges", "of": {"face": "(1 0 0)", "termination": "O, with O at 0.34 Å and AgTeON at 1.14 Å beneath it as cut"}, "method": {"name": "r²SCAN on a slab, with HSE06 for the band edges that are marked so", "program": "dft", "known_error": "In our tests on ten faces, ionisation energies were on average 0.4 eV off in HSE06 and 0.8 in r²SCAN, and up to 1.1 and 1.7 too low (MgO), and seven faces' affinities 0.3 and 0.4 eV off on average, and up to 0.9 and 1.2; the surface energy is untested."}, "notes": ["The band edges are the crystal's own, and leave out the face's states in the gap.", "The cut breaks 10.6 Ag–O (2.33 to 2.52 Å) bonds per nm², for the two new faces together.", "The slab is bare and stoichiometric. A learned potential (PET-OMat) chose its cut and starting positions, from which r²SCAN relaxed it, with its middle held. A reconstruction may have been missed.", "The values leave out spin–orbit coupling.", "The remaining notes are on the crystal's structure and ground state.", "r²SCAN puts Cu's and Ag's filled d levels too high, so such a compound's gap is typically 0.8 to 1.5 eV too narrow, and can close."], "caution": "Some of these results are doubtful; see the notes after them.", "structure": {"cell": {"a": 5.561, "b": 14.187, "c": 5.316}, "sites": [["Ag", "4c", 0, 0.1168, 0.25], ["N", "4c", 0, 0.7567, 0.25], ["Te", "4c", 0, 0.4381, 0.25], ["O", "4c", 0, 0.846, 0.25], ["O", "8d", 0.144, 0.2864, 0.6113], ["O", "8d", 0.2056, 0.4772, 0.9369]], "relaxed_in": "r²SCAN", "starting_structure": "a measured one from the Crystallography Open Database", "slab": {"atoms": 96, "thickness_A": 16.7, "surface_cell": {"a": 5.32, "b": 14.19, "gamma": 90.0}}}, "values": {"surface_energy_J_per_m2": 0.3, "ionisation_energy_eV": 6.73, "electron_affinity_eV": 4.27, "ionisation_energy_hse06_eV": 7.63, "electron_affinity_hse06_eV": 4.01, "gap_at_face_eV": 2.28, "filled_surface_states_above_valence_top_eV": 0.19, "tensile_surface_stress_averaged_over_directions_N_per_m": 0.0, "outer_atoms_move_out_from_slab_middle_A": {"O": 0.07}}, "ground_state": {"method": "r²SCAN", "program": "dft", "energy_above_hull_meV_per_atom": 15, "magnetic_order": "none"}, "notes_on_the_results": {"notes": ["Relaxing moves O atoms by up to 1.3 Å, so the values are of a face that has rearranged, and may no longer end as it was cut."]}, "run_times": {"this_property": ["The learned potential PET-OMat, first guess at the structure, which DFT may not use (32 atoms): 9 s on 4 vCPUs (Intel Xeon).", "The learned potential PET-OMat, screening and relaxations of candidate slabs, 4 runs: from 5.1 min (at most 128 atoms, 1 face) to 20 min (at most 128 atoms, 12 faces) on 16 vCPUs (AMD EPYC), summing to 42 min.", "r²SCAN relaxation in a fixed cell, 6 runs (cell with vacuum): from 57 s (64 atoms, 8 k-points, 8 steps) to 2.2 min (160 atoms, 4 k-points, 7 steps) on 16 vCPUs (AMD EPYC), summing to 8.1 min.", "r²SCAN single point, 7 runs (cell with vacuum): from 22 s (96 atoms, 3 k-points) to 2.1 min (160 atoms, 8 k-points) on 16 vCPUs (AMD EPYC), summing to 6.2 min.", "r²SCAN single point, 5 runs: from 23 s (32 atoms, 40 k-points) to 35 s (64 atoms, 3 k-points, cell with vacuum) on 4 vCPUs (AMD EPYC), summing to 2.4 min.", "r²SCAN single point with band energies, 3 runs (8 k-points, cell with vacuum): from 81 s (96 atoms, bands at 18 k-points) to 4.1 min (160 atoms, bands at 13 k-points) on 16 vCPUs (AMD EPYC), summing to 7.4 min.", "r²SCAN single point with band energies, 2 runs (32 atoms, bands at 1 k-point): 14 s (18 k-points) and 18 s (24 k-points) on 4 vCPUs (AMD EPYC).", "HSE06 single point with band energies (32 atoms, 24 k-points, bands at 2 k-points): 49 s on 16 vCPUs (AMD EPYC).", "HSE06 single point, 3 runs (3 k-points, cell with vacuum): from 83 s (64 atoms) to 3.2 min (96 atoms) on 16 vCPUs (AMD EPYC), summing to 6.0 min.", "Together these used 19 vCPU-hours.", "These runs were for 3 cuts of its faces together."]}}